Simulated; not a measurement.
{"formula": "RbHB2P2O9", "space_group": "P2_1/c", "property": "lattice thermal conductivity", "of": {"temperature_K": 300}, "method": {"name": "the phonons' Boltzmann equation with three-phonon, four-phonon and isotope scattering, and wave-like tunnelling between branches, on forces from r²SCAN", "program": "The DFT code, and phono3py 4.13, with our own scripts for the force constants, the four-phonon rates and the isotopes' scattering", "known_error": "In our test of r²SCAN near 300 K on 44 crystals that are bonded in three dimensions, it lay typically 13% above single crystals' measured values and 50% above polycrystals', and one in ten was off by a factor of 2. None of those was a metal or a magnet, or held hydrogen. Our first tests had four-phonon rates from the quartic constants alone. With this record's method, on r²SCAN's or r²SCAN+rVV10's forces from the DFT code, 68 crystals' conductivities near 300 K lay a median of 12% above their measured values, and missed them by a factor of 1.3 on average. Most of those have no molecular ion."}, "notes": ["The crystal is taken as perfectly ordered, and any mixing of its elements on one kind of site, as in a solid solution, would usually lower the conductivity, and greatly if their masses differ widely.", "The conductivity is a mean over directions, for the perfect lattice as it is at 0 K, whether or not that survives to this temperature.", "The force constants were fitted to the forces in 70 randomly displaced supercells, with Born charges found by perturbation theory with r²SCAN.", "The strongest bonds set the cubic forces' share, which says little of a loosely held atom.", "The carriers' medians are weighted by the heat that each mode carries, and that of the free path needn't be the product of the other two. These medians follow whichever modes still carry the heat, so more scattering can raise them.", "Branches are counted from the lowest at each wavevector.", "The phonons' mesh has 75 wavevectors, and a listed mode's share of the heat is that of all its equivalent wavevectors together. The modes nearest Γ also stand for the longer waves that the mesh misses, so their shares, and those of the lowest frequencies, depend on the mesh.", "Tunnelling between branches is in the conductivity, and is left out of the shares of the heat and of the medians.", "Hydrogen's zero-point motion is large, and its effect on the force constants is left out. In our test, r²SCAN gave LiH 1.5 times its measured conductivity, and NaH 3 times a pressed pellet's.", "Wavevectors q are in the reciprocal axes of the conventional cell.", "The remaining notes are on the crystal's structure and ground state.", "The gap in r²SCAN is typically 20 to 30% too narrow, by our tests."], "structure": {"cell": {"a": 6.767, "b": 12.22, "c": 8.82, "beta": 97.46}, "sites": [["Rb", "4e", 0.2329, 0.1184, 0.1871], ["H", "4e", 0.2764, 0.5235, 0.4129], ["B", "4e", 0.1146, 0.6353, 0.9669], ["B", "4e", 0.4335, 0.6355, 0.8601], ["P", "4e", 0.2081, 0.036, 0.6797], ["P", "4e", 0.3753, 0.7103, 0.5578], ["O", "4e", 0.0971, 0.1358, 0.6046], ["O", "4e", 0.1189, 0.5721, 0.1151], ["O", "4e", 0.1568, 0.7501, 0.5131], ["O", "4e", 0.1837, 0.0358, 0.8514], ["O", "4e", 0.2422, 0.5915, 0.8683], ["O", "4e", 0.4024, 0.5987, 0.4953], ["O", "4e", 0.4282, 0.0432, 0.6567], ["O", "4e", 0.4393, 0.7155, 0.7321], ["O", "4e", 0.4893, 0.2001, 0.5018]], "relaxed_in": "r²SCAN", "starting_structure": "a calculated one from the Materials Project"}, "values": {"conductivity_W_per_m_K": 1.5, "conductivity_by_axis_W_per_m_K": {"a": 1.8, "b": 1.2, "c": 1.4}, "principal_conductivities_W_per_m_K": [1.2, 1.4, 1.9], "isotopically_pure_conductivity_W_per_m_K": 1.5, "conductivity_in_100_nm_grains_W_per_m_K": 1.4, "conductivity_by_axis_within_one_100_nm_grain_W_per_m_K": {"a": 1.8, "b": 1.2, "c": 1.4}, "frequency_below_which_heat_is_carried_in_100_nm_grains_cm-1": {"50%": 165, "90%": 501}, "percent_of_heat_by_the_lowest_three_branches_in_100_nm_grains": 23, "lattice_thermal_diffusivity_mm2_per_s": 0.81, "isochoric_heat_capacity_MJ_per_m3_K": 1.86, "heat_carriers": {"median_free_path_nm": 2.2, "median_speed_km_per_s": 1.6, "median_lifetime_ps": 1.4, "percent_of_heat_capacity_that_carries_half_the_heat": 8.5}, "frequency_below_which_heat_is_carried_cm-1": {"50%": 148, "90%": 493}, "percent_of_heat_by_frequency_cm-1": {"0 to 100": 37, "100 to 200": 25, "200 to 300": 13, "300 to 400": 9, "400 to 500": 7, "500 to 600": 6, "over 600": 4}, "percent_of_heat_by_branch": {"1": 12, "2": 11, "3": 4, "4": 0, "5": 0, "6": 0, "7 to 180": 72}, "modes_that_carry_the_most_heat": [{"branch": 2, "at": "q = (0, 0, 1/5)", "equivalent_wavevectors": 2, "frequency_cm-1": 23, "speed_km_per_s": 3.0, "lifetime_ps": 13, "percent_of_heat": 2.8}, {"branch": 1, "at": "q = (1/5, 0, 0)", "equivalent_wavevectors": 2, "frequency_cm-1": 28, "speed_km_per_s": 2.5, "lifetime_ps": 12, "percent_of_heat": 2.7}, {"branch": 2, "at": "q = (0, 1/3, 0)", "equivalent_wavevectors": 2, "frequency_cm-1": 32, "speed_km_per_s": 2.8, "lifetime_ps": 8.6, "percent_of_heat": 2.2}, {"branch": 1, "at": "q = (0, 0, 1/5)", "equivalent_wavevectors": 2, "frequency_cm-1": 22, "speed_km_per_s": 2.9, "lifetime_ps": 10, "percent_of_heat": 2.0}, {"branch": 2, "at": "q = (1/5, 0, 0)", "equivalent_wavevectors": 2, "frequency_cm-1": 32, "speed_km_per_s": 2.4, "lifetime_ps": 9.7, "percent_of_heat": 1.8}, {"branch": 1, "at": "q = (1/5, 1/3, 0)", "equivalent_wavevectors": 4, "frequency_cm-1": 34, "speed_km_per_s": 2.1, "lifetime_ps": 7.7, "percent_of_heat": 1.8}, {"branch": 3, "at": "q = (0, 0, 1/5)", "equivalent_wavevectors": 2, "frequency_cm-1": 33, "speed_km_per_s": 3.1, "lifetime_ps": 6.8, "percent_of_heat": 1.6}, {"branch": 1, "at": "q = (0, 1/3, 0)", "equivalent_wavevectors": 2, "frequency_cm-1": 24, "speed_km_per_s": 2.5, "lifetime_ps": 7.5, "percent_of_heat": 1.5}], "heat_capacity_weighted_anharmonic_linewidth_percent_of_frequency": 2.2, "cubic_forces_at_classical_thermal_displacements_percent_of_harmonic": 13, "four_phonon_percent_of_heat_carrying_phonons_scattering": 10, "tunnelling_percent_of_conductivity": 37}, "ground_state": {"method": "r²SCAN", "program": "dft", "energy_above_hull_meV_per_atom": 0, "magnetic_order": "none"}, "notes_on_the_results": {"notes": ["The isotopes' scattering is by Tamura's formula, with each atom's density of modes from our own sum over 5,555 wavevectors, in place of phono3py's widths.", "The four-phonon rates are our own sum of the golden rule. Beside the quartic constants, their amplitude has the cubic ones in second order, which cancel much of the quartic term where stiff bonds swing.", "Resonances, which the three-phonon rates already count, are subtracted from the four-phonon ones, and a rate that then falls below zero is set to zero.", "The direction of the lowest principal value lies along b.", "The conductivity may not be converged, since the mesh of phonons has only 75 wavevectors.", "The conductivity would be 8% higher without four-phonon scattering, and unchanged in the relaxation-time approximation.", "Our own correction for the longest sound waves, which phono3py's mesh samples poorly, gives 6% of the conductivity.", "The grains' walls are taken to scatter every phonon. The conductivity in grains includes 0.56 W/(m K) of tunnelling, which was calculated again with the walls' scattering added to the modes' widths. The values by axis within one grain include tunnelling.", "Tunnelling isn't calculated again for the mean values without four-phonon scattering and with one isotope of each element, but is held at 0.56 W/(m K).", "By the fitted force constants, the lowest optical mode at Γ is 51 cm⁻¹, with 81% of its kinetic energy on Rb and 14% on O; and the lowest mode of the waves that double the cell, at q = (0, 1/2, 0), is 35 cm⁻¹, moving the atoms mostly along c, with 45% of its kinetic energy on Rb, 36% on O and 14% on P. Under 40 cm⁻¹ the fit can be off by tens of cm⁻¹, and can hide a weak instability. A mode can be low because its atoms are heavy, so these shares needn't show which atom is held most loosely.", "A separate calculation of its harmonic spectrum, by frozen waves, found no imaginary mode at its own wavevectors."]}, "run_times": {"this_property": ["Drawing of randomly displaced supercells: 9 s on 4 vCPUs (AMD EPYC).", "r²SCAN single point, 74 runs: from 6 s (240 atoms, 1 k-point) to 2.3 min (300 atoms, 4 k-points) on 16 vCPUs, summing to 48 min.", "r²SCAN DFPT permittivity and Born charges with their ground state (60 atoms, 20 k-points, further k-points of its own for the field's response): 30 s on 16 vCPUs (AMD EPYC).", "phono3py and our own script, phonon Boltzmann transport with three-phonon scattering and randomly sampled four-phonon processes, after a fit of force constants to given forces (60 atoms, 75 three-phonon q-points): 40 min on 60 vCPUs (Intel Xeon).", "Together these used 53 vCPU-hours."]}}